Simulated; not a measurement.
{"formula": "C14H13NO5", "space_group": "P-1", "property": "Bader charges", "method": {"name": "r²SCAN+rVV10, with Bader's analysis of the density", "program": "our DFT code", "known_error": "In our tests on over 100 crystals, our DFT code's and VASP's mean charges of an element differed by 0.01 e in the median, and by about 0.3 e at most, in perchlorates, where our DFT code's match a calculation with all the electrons."}, "notes": ["Sites are numbered by element in the order of the structure's list, and are given only where an element's atoms differ by 0.05 e or more.", "A Bader charge is not an oxidation state: in a salt it's usually smaller, and in an alloy it also counts how the atoms share the space.", "Our own script averages the atoms' charges, and gives any maximum of the density on a bond between two like atoms of a non-metal or metalloid to those atoms.", "The remaining notes are on the crystal's structure and ground state.", "In a crystal of molecules, the gap in r²SCAN+rVV10 was typically 35 to 45% narrower than by G₀W₀ in our tests."], "values": {"mean_charges_e": {"C": 0.15, "H": 0.16, "O": -0.91, "N": 0.35}, "charges_of_unlike_sites_e": {"C1": 0.56, "C2": -0.06, "C3": -0.05, "C4": -0.05, "C5": -0.03, "C6": -0.01, "C7": 0.59, "C8": 0.01, "C9": -0.03, "C10": -0.01, "C11": 0.95, "C12": 0.0, "C13": 0.01, "C14": 0.21, "H1": 0.06, "H2": 0.1, "H3": 0.61, "H4": 0.1, "H5": 0.09, "H6": 0.13, "H7": 0.04, "H8": 0.63, "H9": 0.05, "H10": 0.1, "H11": 0.08, "H12": 0.04, "H13": 0.07, "O1": -0.51, "O2": -1.16, "O3": -1.17, "O4": -0.49, "O5": -1.2}, "mean_basin_volumes_Å3": {"C": 9.6, "H": 5.5, "O": 16.1, "N": 7.0}}, "structure": {"cell": {"a": 6.89, "b": 8.633, "c": 10.363, "alpha": 100.77, "beta": 99.02, "gamma": 91.37}, "sites": [["C", "2i", 0.0143, 0.4789, 0.2399], ["C", "2i", 0.0508, 0.3917, 0.8322], ["C", "2i", 0.1284, 0.5598, 0.3771], ["C", "2i", 0.1514, 0.6232, 0.7405], ["C", "2i", 0.2389, 0.3554, 0.8598], ["C", "2i", 0.2938, 0.0188, 0.7093], ["C", "2i", 0.2988, 0.2144, 0.9226], ["C", "2i", 0.3007, 0.0119, 0.2302], ["C", "2i", 0.3397, 0.5903, 0.77], ["C", "2i", 0.3871, 0.9207, 0.6195], ["C", "2i", 0.3955, 0.456, 0.832], ["C", "2i", 0.4007, 0.1007, 0.8293], ["C", "2i", 0.3981, 0.9183, 0.1401], ["C", "2i", 0.4102, 0.09, 0.3498], ["H", "2i", 0.036, 0.6397, 0.4317], ["H", "2i", 0.0659, 0.6796, 0.1441], ["H", "2i", 0.0978, 0.2016, 0.0295], ["H", "2i", 0.1091, 0.7252, 0.6975], ["H", "2i", 0.1375, 0.0337, 0.6849], ["H", "2i", 0.1439, 0.0244, 0.2073], ["H", "2i", 0.1787, 0.4709, 0.4351], ["H", "2i", 0.2519, 0.4455, 0.1578], ["H", "2i", 0.2567, 0.6263, 0.3618], ["H", "2i", 0.307, 0.8568, 0.5257], ["H", "2i", 0.316, 0.8575, 0.0456], ["H", "2i", 0.4055, 0.2568, 1.0136], ["H", "2i", 0.4585, 0.6632, 0.7508], ["O", "2i", 0.1293, 0.162, 0.435], ["O", "2i", 0.1347, 0.1338, 0.9516], ["O", "2i", 0.1413, 0.3771, 0.1704], ["O", "2i", 0.4062, 0.2806, 0.5378], ["O", "2i", 0.4289, 0.5699, 0.1354], ["N", "2i", 0.309, 0.1845, 0.4471]], "relaxed_in": "r²SCAN+rVV10", "starting_structure": "a measured one from the Crystallography Open Database"}, "ground_state": {"method": "r²SCAN+rVV10", "program": "our DFT code", "energy_above_hull_meV_per_atom": 333, "magnetic_order": "none"}, "notes_on_the_results": {"notes": ["The remaining notes are on the crystal's structure and ground state.", "Its volume ends 5% smaller than in the measured structure from which it began. The calculation leaves out thermal and zero-point expansion."]}, "run_times": {"this_property": ["Our DFT code, r²SCAN+rVV10 single point with Bader charges (66 atoms, 72 k-points): 38 s on 16 vCPUs (AMD EPYC)."]}}